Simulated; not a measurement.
{"formula": "Ho5Pd2In4", "space_group": "Pbam", "property": "relaxed structure and formation energy", "method": {"name": "r²SCAN", "program": "our DFT code", "known_error": "On compounds of trivalent lanthanides with 4f in the core in our tests, it missed measured volumes by 1.5% and five formation enthalpies by 0.1 eV per atom on average. Its competing phases and elements may have used any of our builds. Put on one zero, their energies agreed within 0.13 meV per atom in nine of ten, but about one magnetic run in fifty ended in another state."}, "notes": ["A learned potential took the relaxation's first steps, and DFT finished it. No distortion of lower symmetry was looked for, except any that an order of spins or orbitals brings, so the crystal may be unstable against one.", "The hull is built from a list of measured and predicted phases of these elements, in the same method. Most of those were relaxed by a learned potential and then loosely by DFT, which in a few left the potential's cell as it was.", "The states at the Fermi level are averaged over about 0.1 eV.", "A label such as Ho1 counts that element's sites, in the structure's order.", "Our list of phases has no other structure of this formula, so none was compared.", "Ho is calculated as trivalent, with its 4f electrons held in the core, so their moment and levels are left out. Its PAW file is pslibrary's, regenerated with an added f projector that was set by agreement with VASP.", "Holding 4f in the core leaves false steps in formation energy from one lanthanide to the next. The energy above the hull mostly cancels these steps. A frozen 4f shell overstates the lanthanides' contraction."], "structure": {"cell": {"a": 7.995, "b": 18.093, "c": 3.616}, "sites": [["Ho", "2a", 0, 0, 0], ["Ho", "4g", 0.1176, 0.4169, 0], ["Ho", "4g", 0.2438, 0.2198, 0], ["Pd", "4h", 0.0276, 0.3045, 0.5], ["In", "4h", 0.0761, 0.8504, 0.5], ["In", "4h", 0.2093, 0.5684, 0.5]], "relaxed_in": "r²SCAN", "before_relaxation": {"source": "a calculated one from the Materials Project", "space_group": "Pbam", "cell": {"a": 8.116, "b": 18.242, "c": 3.618}, "sites": [["Ho", "2a", 0, 0, 0], ["Ho", "4g", 0.113, 0.4179, 0], ["Ho", "4g", 0.2401, 0.22, 0], ["Pd", "4h", 0.0248, 0.3038, 0.5], ["In", "4h", 0.0811, 0.851, 0.5], ["In", "4h", 0.2128, 0.5691, 0.5]]}}, "values": {"formation_energy_eV_per_atom": -0.812, "energy_above_hull_meV_per_atom": 0, "band_gap_eV": 0.0, "states_at_fermi_level_per_eV_per_atom": 0.58, "unenhanced_sommerfeld_coefficient_mJ_per_K2_per_mol_of_atoms": 1.37, "density_g_per_cm3": 9.5, "volume_Å3_per_atom": 23.78, "magnetic_order_without_4f_moments": "none", "list_of_orders": [{"order": "parallel spins", "energy_meV_per_magnetic_atom": -2.7}, {"order": "no moments", "energy_meV_per_magnetic_atom": 0}], "dimensions_of_bonding": 3, "is_polar": false, "nearest_neighbours_Å": {"Ho–Pd": 2.81, "Pd–In": 2.92, "Ho–In": 3.19}, "neighbours": {"Ho1": "8 In (4 at 3.19 and 4 at 3.31 Å) and 4 Ho (2 at 3.41 and 2 at 3.62 Å) [cuboctahedron]", "Ho2": "2 Pd at 2.81 Å (80° apart), 6 In (2 at 3.19, 2 at 3.27 and 2 at 3.36 Å) and 5 Ho at 3.41 to 3.71 Å", "Ho3": "4 Pd at 2.93 Å, 6 In (2 at 3.30, 2 at 3.31 and 2 at 3.38 Å) and 3 Ho (2 at 3.62 and 1 at 3.71 Å)", "Pd": "6 Ho (2 at 2.81 and 4 at 2.93 Å) and 3 In (1 at 2.92, 1 at 2.98 and 1 at 3.28 Å)", "In1": "2 Pd at 2.92 and 3.28 Å, 8 Ho (2 at 3.27, 4 at 3.31 and 2 at 3.38 Å) and 3 In (1 at 3.28 and 2 at 3.62 Å)", "In2": "1 Pd at 2.98 Å, 8 Ho (4 at 3.19, 2 at 3.30 and 2 at 3.36 Å) and 3 In (1 at 3.28 and 2 at 3.62 Å) [distorted anticuboctahedron]"}, "shortest_distances_of_other_pairs_Å": {"Pd–Pd": 3.62}, "lowest_mixture_of_other_formulas": [{"formula": "Ho11Pd4In9", "space_group": "Cmmm", "share_of_atoms": 0.935, "formation_energy_eV_per_atom": -0.798, "structure_is_by_analogy": true}, {"formula": "Ho2Pd2In", "space_group": "P4/mbm", "share_of_atoms": 0.065, "formation_energy_eV_per_atom": -0.961, "structure_is_from": "the Materials Project"}], "energy_above_that_mixture_meV_per_atom": -3}, "notes_on_the_results": {"notes": ["The formation energy is relative to hcp Ho (taken without spin, though weak 5d moments would lower that metal by about 20 meV per atom in r²SCAN with 4f frozen), fcc Pd (ferromagnetic in r²SCAN, unlike the real metal; the moments lower that metal by about 10 meV per Pd atom) and tetragonal In.", "The relaxed crystal is itself among the listed phases, one from the Materials Project, and the Materials Project or the COD lists a sample in its space group.", "This is the lowest state found from seven collinear starts. The list's distances and energies, per magnetic atom, are from rougher runs with fewer k-points, on the structure relaxed from parallel spins. The differences below zero are too small for those runs to tell, and the lowest had no final run. The atoms that count as magnetic here are 1/5 of the Ho."]}, "run_times": {"relaxation_and_ground_state": ["The learned potential PET-OMat, first guess at the structure, which DFT may not use (22 atoms): 12 s on 4 vCPUs (AMD EPYC).", "Our DFT code, r²SCAN single point, 3 runs (22 atoms): from 32 s (60 k-points, light settings) to 65 s (20 k-points, spin-polarised) on 4 vCPUs (AMD EPYC), summing to 2.2 min.", "Our DFT code, r²SCAN single point, 8 runs: from 16 s (22 atoms, 64 k-points, spin-polarised, light settings) to 2.2 min (44 atoms, 32 k-points, spin-polarised, light settings) on 16 vCPUs (AMD EPYC), summing to 7.0 min.", "Our DFT code, r²SCAN relaxation, 2 runs (22 atoms): 28 s (80 k-points, 4 steps) and 38 s (180 k-points, 3 steps) on 16 vCPUs (AMD EPYC).", "Our DFT code, r²SCAN single point with band energies (22 atoms, 96 k-points, bands at 118 k-points): 44 s on 16 vCPUs (AMD EPYC).", "Together these used 2.5 vCPU-hours."]}}